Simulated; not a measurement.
{"formula": "FeB", "space_group": "Pnma", "property": "the elastic constants, and the bulk, shear and Young's moduli", "method": {"name": "small strains, starting from the crystal as relaxed in PBE+D3", "program": "our DFT code", "run_in": "PBE+D3", "as_run": ["Our DFT code strained the relaxed crystal, in PBE+D3."], "in_general": "The cell is strained slightly along each independent direction, its atoms are relaxed, and the elastic constants are read from the stresses, in the ground state's own method and magnetic order. The moduli are Hill's means for a dense polycrystal at 0 K. They say how a perfect crystal gives at first, and nothing of when it yields or breaks. Our DFT code, VASP or ABINIT gives the forces and stresses, and our own scripts fit the constants to them. Outside our DFT code they also relax the atoms, and they correct VASP's stress for its cutoff."}, "notes": ["Our DFT code strained the relaxed crystal, in PBE+D3."], "values": {"bulk_modulus_in_GPa": 308, "shear_modulus_in_GPa": 150, "Young's_modulus_in_GPa": 387}, "structure": {"cell": {"a": 5.352, "b": 2.926, "c": 3.964}, "sites": [["Fe", "4c", 0.1776, 0.25, 0.1208], ["B", "4c", 0.0348, 0.25, 0.6197]], "relaxed_in": "PBE+D3", "starting_structure": "a measured one from the Crystallography Open Database"}, "notes_on_the_results": {"notes": ["Elastic constants in GPa (atoms relaxed under strains of about 2%, x along a and y in the plane of a and b): C₁₁ = 400, C₁₂ = 268, C₁₃ = 201, C₂₂ = 460, C₂₃ = 222, C₃₃ = 545, C₄₄ = 219, C₅₅ = 129, C₆₆ = 215.", "A polycrystal, by Hill's mean: bulk modulus 308 GPa, shear modulus 150 GPa, Young's modulus 387 GPa, Poisson's ratio 0.29."]}, "run_times": {"this_calculation": ["Our DFT code, PBE+D3 relaxation in a fixed cell for the elastic constants, 7 runs (8 atoms, 5,083 k-points, spin-polarised): from 26 s (2 steps) to 3.7 min (5 steps) on 16 vCPUs, summing to 13 min."]}}